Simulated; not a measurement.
{"series": "Responses to fields and strains: ZrO2 with 1 N on anion sites and 1 X on anion sites, in a cell of 32 formula units, stress-free", "what_changes": "the element X", "about": "These values are gathered from the members' own records, and the series may have further members that aren't given here. A pair of members is compared in the methods that have both. The methods disagree on it if two put it in opposite orders, each by more than any stated margin, and it's otherwise too close to tell if one is within that margin. Signs are counted likewise. A percentage is null where the mean size is within the margin. Agreement between methods doesn't show that they're right.", "quantities": [{"quantity": "the polar phase's mean static permittivity", "methods_and_checks": ["DFT, for one domain at 0 K, from structures that the learned potential PET-MAD proposed. Each functional has its own relaxations. Against measurements, the static permittivity of stress-free cells in r²SCAN+rVV10 had errors of −31 to +145% (8 values) in HfO2 and its alloys and −11 to +27% (6 values) in ZrO2 and its alloys."], "members": [{"member": "F", "r²SCAN+rVV10": 24.7, "r²SCAN": 25.5, "PBEsol": 26.1, "LDA": 24.3, "HSE06": 24.5}, {"member": "Cl", "r²SCAN+rVV10": 25.4, "r²SCAN": 26.4, "PBEsol": 26.7, "LDA": 24.8, "HSE06": 25.3}, {"member": "H", "r²SCAN+rVV10": 25.0, "r²SCAN": 25.8, "PBEsol": 26.2, "LDA": 24.5, "HSE06": 24.7}], "agreement": {"margin": 0.2, "all methods": {"on_each_member's_sign": {"agree": 3, "disagree": 0}, "on_each_pair's_order": {"agree": 2, "disagree": 0, "too_close_to_tell": 1}}, "r²SCAN against r²SCAN+rVV10": {"on_each_member's_sign": {"agree": 3, "disagree": 0}, "on_each_pair's_order": {"agree": 3, "disagree": 0}, "mean_difference": 0.867, "mean_absolute_difference_as_percent_of_the_mean_size": 3.5, "mean_absolute_difference_in_changes_between_members_as_percent_of_their_mean_size": 28.6}, "PBEsol against r²SCAN+rVV10": {"on_each_member's_sign": {"agree": 3, "disagree": 0}, "on_each_pair's_order": {"agree": 2, "disagree": 0, "too_close_to_tell": 1}, "mean_difference": 1.3, "mean_absolute_difference_as_percent_of_the_mean_size": 5.2, "mean_absolute_difference_in_changes_between_members_as_percent_of_their_mean_size": 28.6}, "LDA against r²SCAN+rVV10": {"on_each_member's_sign": {"agree": 3, "disagree": 0}, "on_each_pair's_order": {"agree": 2, "disagree": 0, "too_close_to_tell": 1}, "mean_difference": -0.5, "mean_absolute_difference_as_percent_of_the_mean_size": 2.0, "mean_absolute_difference_in_changes_between_members_as_percent_of_their_mean_size": 28.6}, "HSE06 against r²SCAN+rVV10": {"on_each_member's_sign": {"agree": 3, "disagree": 0}, "on_each_pair's_order": {"agree": 2, "disagree": 0, "too_close_to_tell": 1}, "mean_difference": -0.2, "mean_absolute_difference_as_percent_of_the_mean_size": 0.8, "mean_absolute_difference_in_changes_between_members_as_percent_of_their_mean_size": 28.6}}}, {"quantity": "the polar phase's e33, in C/m²", "methods_and_checks": ["DFT, for one domain at 0 K, from structures that the learned potential PET-MAD proposed. Each functional has its own relaxations. Signs are for an axis along the polarisation, as counted from the fluorite structure. This quantity wasn't checked against measurements in HfO2 or ZrO2."], "members": [{"member": "F", "r²SCAN+rVV10": -1.5, "r²SCAN": -1.33, "PBEsol": -1.4, "LDA": -1.61, "HSE06": -1.27}, {"member": "Cl", "r²SCAN+rVV10": -1.63, "r²SCAN": -1.49, "PBEsol": -1.54, "LDA": -1.73, "HSE06": -1.47}, {"member": "H", "r²SCAN+rVV10": -1.45, "r²SCAN": -1.27, "PBEsol": -1.37, "LDA": -1.58, "HSE06": -1.2}], "agreement": {"margin": 0.015, "all methods": {"on_each_member's_sign": {"agree": 3, "disagree": 0}, "on_each_pair's_order": {"agree": 3, "disagree": 0}}, "r²SCAN against r²SCAN+rVV10": {"on_each_member's_sign": {"agree": 3, "disagree": 0}, "on_each_pair's_order": {"agree": 3, "disagree": 0}, "mean_difference": 0.163, "mean_absolute_difference_as_percent_of_the_mean_size": 10.7, "mean_absolute_difference_in_changes_between_members_as_percent_of_their_mean_size": 22.2}, "PBEsol against r²SCAN+rVV10": {"on_each_member's_sign": {"agree": 3, "disagree": 0}, "on_each_pair's_order": {"agree": 3, "disagree": 0}, "mean_difference": 0.09, "mean_absolute_difference_as_percent_of_the_mean_size": 5.9, "mean_absolute_difference_in_changes_between_members_as_percent_of_their_mean_size": 11.1}, "LDA against r²SCAN+rVV10": {"on_each_member's_sign": {"agree": 3, "disagree": 0}, "on_each_pair's_order": {"agree": 3, "disagree": 0}, "mean_difference": -0.113, "mean_absolute_difference_as_percent_of_the_mean_size": 7.4, "mean_absolute_difference_in_changes_between_members_as_percent_of_their_mean_size": 16.7}, "HSE06 against r²SCAN+rVV10": {"on_each_member's_sign": {"agree": 3, "disagree": 0}, "on_each_pair's_order": {"agree": 3, "disagree": 0}, "mean_difference": 0.213, "mean_absolute_difference_as_percent_of_the_mean_size": 14.0, "mean_absolute_difference_in_changes_between_members_as_percent_of_their_mean_size": 50.0}}}, {"quantity": "the polar phase's d33 with its plane clamped, in pm/V", "methods_and_checks": ["DFT, for one domain at 0 K, from structures that the learned potential PET-MAD proposed. Each functional has its own relaxations. Signs are for an axis along the polarisation, as counted from the fluorite structure. This quantity wasn't checked against measurements in HfO2 or ZrO2."], "members": [{"member": "F", "r²SCAN+rVV10": -3.94, "r²SCAN": -3.46, "PBEsol": -3.8, "LDA": -4.23, "HSE06": -3.17}, {"member": "Cl", "r²SCAN+rVV10": -4.46, "r²SCAN": -4.04, "PBEsol": -4.33, "LDA": -4.73, "HSE06": -3.81}, {"member": "H", "r²SCAN+rVV10": -3.81, "r²SCAN": -3.3, "PBEsol": -3.71, "LDA": -4.17, "HSE06": -3.0}], "agreement": {"margin": 0.05, "all methods": {"on_each_member's_sign": {"agree": 3, "disagree": 0}, "on_each_pair's_order": {"agree": 3, "disagree": 0}}, "r²SCAN against r²SCAN+rVV10": {"on_each_member's_sign": {"agree": 3, "disagree": 0}, "on_each_pair's_order": {"agree": 3, "disagree": 0}, "mean_difference": 0.47, "mean_absolute_difference_as_percent_of_the_mean_size": 11.5, "mean_absolute_difference_in_changes_between_members_as_percent_of_their_mean_size": 13.8}, "PBEsol against r²SCAN+rVV10": {"on_each_member's_sign": {"agree": 3, "disagree": 0}, "on_each_pair's_order": {"agree": 3, "disagree": 0}, "mean_difference": 0.123, "mean_absolute_difference_as_percent_of_the_mean_size": 3.0, "mean_absolute_difference_in_changes_between_members_as_percent_of_their_mean_size": 6.2}, "LDA against r²SCAN+rVV10": {"on_each_member's_sign": {"agree": 3, "disagree": 0}, "on_each_pair's_order": {"agree": 3, "disagree": 0}, "mean_difference": -0.307, "mean_absolute_difference_as_percent_of_the_mean_size": 7.5, "mean_absolute_difference_in_changes_between_members_as_percent_of_their_mean_size": 13.8}, "HSE06 against r²SCAN+rVV10": {"on_each_member's_sign": {"agree": 3, "disagree": 0}, "on_each_pair's_order": {"agree": 3, "disagree": 0}, "mean_difference": 0.743, "mean_absolute_difference_as_percent_of_the_mean_size": 18.3, "mean_absolute_difference_in_changes_between_members_as_percent_of_their_mean_size": 24.6}}}, {"quantity": "the tetragonal phase's mean static permittivity", "methods_and_checks": ["DFT, for one domain at 0 K, from structures that the learned potential PET-MAD proposed. Each functional has its own relaxations. Against measurements, the static permittivity of stress-free cells in r²SCAN+rVV10 had errors of −31 to +145% (8 values) in HfO2 and its alloys and −11 to +27% (6 values) in ZrO2 and its alloys."], "members": [{"member": "F", "r²SCAN+rVV10": 50.4, "r²SCAN": 60.8, "PBEsol": 54.0, "LDA": 40.5, "HSE06": 56.8}, {"member": "Cl", "note": "In r²SCAN+rVV10, r²SCAN, PBEsol and HSE06 the tetragonal cell has distorted with the cell's own period, and only 41 to 72% of the Hf and Zr that could have eight bonds keep them. That can halve its permittivity. The other methods are in a less distorted form.", "r²SCAN+rVV10": 51.7, "r²SCAN": 49.5, "PBEsol": 34.6, "LDA": 44.7, "HSE06": 31.9}, {"member": "H", "r²SCAN+rVV10": 47.0, "r²SCAN": 54.9, "PBEsol": 49.9, "LDA": 39.4, "HSE06": 50.6}], "agreement": {"margin": 0.4, "all methods": {"on_each_member's_sign": {"agree": 3, "disagree": 0}, "on_each_pair's_order": {"agree": 1, "disagree": 2}}, "r²SCAN against r²SCAN+rVV10": {"on_each_member's_sign": {"agree": 3, "disagree": 0}, "on_each_pair's_order": {"agree": 1, "disagree": 2}, "mean_difference": 5.37, "mean_absolute_difference_as_percent_of_the_mean_size": 13.7, "mean_absolute_difference_in_changes_between_members_as_percent_of_their_mean_size": 268.1}, "PBEsol against r²SCAN+rVV10": {"on_each_member's_sign": {"agree": 3, "disagree": 0}, "on_each_pair's_order": {"agree": 1, "disagree": 2}, "mean_difference": -3.53, "mean_absolute_difference_as_percent_of_the_mean_size": 15.8, "mean_absolute_difference_in_changes_between_members_as_percent_of_their_mean_size": 440.4}, "LDA against r²SCAN+rVV10": {"on_each_member's_sign": {"agree": 3, "disagree": 0}, "on_each_pair's_order": {"agree": 3, "disagree": 0}, "mean_difference": -8.17, "mean_absolute_difference_as_percent_of_the_mean_size": 16.4, "mean_absolute_difference_in_changes_between_members_as_percent_of_their_mean_size": 61.7}, "HSE06 against r²SCAN+rVV10": {"on_each_member's_sign": {"agree": 3, "disagree": 0}, "on_each_pair's_order": {"agree": 1, "disagree": 2}, "mean_difference": -3.27, "mean_absolute_difference_as_percent_of_the_mean_size": 20.0, "mean_absolute_difference_in_changes_between_members_as_percent_of_their_mean_size": 557.4}}}, {"quantity": "the monoclinic phase's mean static permittivity", "methods_and_checks": ["DFT, for one domain at 0 K, from structures that the learned potential PET-MAD proposed. Each functional has its own relaxations. Against measurements, the static permittivity of stress-free cells in r²SCAN+rVV10 had errors of −31 to +145% (8 values) in HfO2 and its alloys and −11 to +27% (6 values) in ZrO2 and its alloys."], "members": [{"member": "F", "r²SCAN+rVV10": 19.6, "r²SCAN": 19.9, "PBEsol": 20.4, "LDA": 19.3, "HSE06": 19.1}, {"member": "Cl", "r²SCAN+rVV10": 20.3, "r²SCAN": 20.7, "PBEsol": 21.1, "LDA": 19.9, "HSE06": 19.8}, {"member": "H", "r²SCAN+rVV10": 19.6, "r²SCAN": 20.0, "PBEsol": 20.5, "LDA": 19.3, "HSE06": 19.2}], "agreement": {"margin": 0.2, "all methods": {"on_each_member's_sign": {"agree": 3, "disagree": 0}, "on_each_pair's_order": {"agree": 2, "disagree": 0, "too_close_to_tell": 1}}, "r²SCAN against r²SCAN+rVV10": {"on_each_member's_sign": {"agree": 3, "disagree": 0}, "on_each_pair's_order": {"agree": 2, "disagree": 0, "too_close_to_tell": 1}, "mean_difference": 0.367, "mean_absolute_difference_as_percent_of_the_mean_size": 1.8, "mean_absolute_difference_in_changes_between_members_as_percent_of_their_mean_size": 14.3}, "PBEsol against r²SCAN+rVV10": {"on_each_member's_sign": {"agree": 3, "disagree": 0}, "on_each_pair's_order": {"agree": 2, "disagree": 0, "too_close_to_tell": 1}, "mean_difference": 0.833, "mean_absolute_difference_as_percent_of_the_mean_size": 4.2, "mean_absolute_difference_in_changes_between_members_as_percent_of_their_mean_size": 14.3}, "LDA against r²SCAN+rVV10": {"on_each_member's_sign": {"agree": 3, "disagree": 0}, "on_each_pair's_order": {"agree": 2, "disagree": 0, "too_close_to_tell": 1}, "mean_difference": -0.333, "mean_absolute_difference_as_percent_of_the_mean_size": 1.7, "mean_absolute_difference_in_changes_between_members_as_percent_of_their_mean_size": 14.3}, "HSE06 against r²SCAN+rVV10": {"on_each_member's_sign": {"agree": 3, "disagree": 0}, "on_each_pair's_order": {"agree": 2, "disagree": 0, "too_close_to_tell": 1}, "mean_difference": -0.467, "mean_absolute_difference_as_percent_of_the_mean_size": 2.4, "mean_absolute_difference_in_changes_between_members_as_percent_of_their_mean_size": 14.3}}}]}